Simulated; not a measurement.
{"formula": "C16H12CdN2O8", "space_group": "P2/c", "property": "effective masses", "method": {"name": "r²SCAN+rVV10 without spin–orbit coupling or phonons, as the bare bands' conductivity masses, averaged over each edge's carriers at 300 K", "program": "The DFT code and BoltzTraP2 26.3.1"}, "notes": ["The layers lie in the ab plane.", "A carrier's mass is the harmonic mean over directions.", "The distance to the next band is the least at one k-point, among the states within 0.1 eV of the edge.", "Values are capped at 50 mₑ. A heavier mass is only rough, and the interpolation's noise can make it far too light.", "The remaining notes are on the crystal's structure and ground state.", "The gap in r²SCAN+rVV10 is typically 20 to 30% too narrow, by our tests."], "caution": "Some of these results are doubtful; see the notes after them.", "values": {"electron_mass_mₑ": 6.8, "electron_masses_by_direction_mₑ": {"along c": 3.0, "along b": 12, "normal to the bc plane": 46}, "electron_mass_within_layers_mₑ": 16, "electron_density_of_states_mass_mₑ": 8.8, "effective_density_of_conduction_states_at_300_K_per_cm3": 6.6e+20, "conduction_bottom_at": "Γ", "distance_to_the_next_conduction_band_eV": 0.0, "hole_mass_mₑ": 19, "hole_masses_by_direction_mₑ": {"along b": 9.5, "at 4° from the normal to the bc plane": 25, "at 4° from c": "over 50"}, "hole_mass_within_layers_mₑ": 14, "hole_density_of_states_mass_mₑ": 18, "effective_density_of_valence_states_at_300_K_per_cm3": 1.9e+21, "valence_top_at": "Γ", "distance_to_the_next_valence_band_eV": 0.0}, "structure": {"cell": {"a": 8.092, "b": 7.826, "c": 13.348, "beta": 104.84}, "sites": [["N", "4g", 0.3601, 0.1689, 0.0845], ["H", "4g", 0.1408, 0.312, 0.0322], ["H", "4g", 0.1862, 0.0343, 0.97], ["H", "4g", 0.2419, 0.2992, 0.3078], ["H", "4g", 0.2973, 0.4092, 0.5802], ["H", "4g", 0.3609, 0.0878, 0.5446], ["H", "4g", 0.4172, 0.0325, 0.3558], ["Cd", "2e", 0, 0.8015, 0.25], ["C", "4g", 0.1596, 0.0549, 0.617], ["C", "4g", 0.2674, 0.0111, 0.0474], ["C", "4g", 0.2766, 0.3195, 0.0686], ["C", "4g", 0.3521, 0.3726, 0.8448], ["C", "4g", 0.3653, 0.4702, 0.0942], ["C", "4g", 0.3776, 0.3073, 0.3434], ["C", "4g", 0.4582, 0.4651, 0.3644], ["C", "4g", 0.4714, 0.1598, 0.3691], ["O", "4g", 0.075, 0.1882, 0.5855], ["O", "4g", 0.1619, 0.0204, 0.2002], ["O", "4g", 0.1956, 0.3975, 0.8016], ["O", "4g", 0.4239, 0.2348, 0.8746]], "relaxed_in": "r²SCAN+rVV10", "starting_structure": "a measured one from the Crystallography Open Database"}, "ground_state": {"method": "r²SCAN+rVV10", "program": "dft", "energy_above_hull_meV_per_atom": 219, "magnetic_order": "none"}, "notes_on_the_results": {"notes": ["Holes, whose edge lies at Γ: 9.54 mₑ along b, 25.4 at 4° from the normal to the bc plane and 69 at 4° from c, with a harmonic mean of 18.9. Within the layers the mass runs from 9.54 mₑ along b to 26.0 along a, with a harmonic mean of 14.0. Their density-of-states mass, with all bands and valleys, is 18.2 mₑ. At the edge's own wavevector, the next band lies 0.02 eV lower. Among the states within 0.1 eV of the edge, that vertical distance falls to zero.", "The remaining notes are on the crystal's structure and ground state.", "Its cell's c ends 7% shorter than in the measured structure from which it began. The calculation leaves out thermal and zero-point expansion."], "on_the_method": {"known_error": "We have no test on bands as narrow as its electrons' and holes', whose masses depend strongly on the functional, and whose real carriers often hop as small polarons."}}, "run_times": {"this_property": ["r²SCAN+rVV10 single point with band energies, 6 runs (78 atoms, 12 k-points): from 9 s (bands at 2 k-points) to 1.9 min (bands at 320 k-points) on 16 vCPUs (AMD EPYC), summing to 6.0 min.", "BoltzTraP2, band interpolation and Boltzmann transport (78 atoms, 12 bands, 423 irreducible k-points): 6 s on 4 vCPUs (AMD EPYC).", "Together these used 96 vCPU-minutes."]}}